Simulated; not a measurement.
{"material": "Si₀.₀₆₂₅Ge₀.₉₃₇₅/MgS on GaAs(110)", "family": "junctions between semiconductors of different families", "design": {"substrate": "GaAs", "face": "110", "first": "Si0.0625Ge0.9375", "second": "MgS"}, "junction": "Si₀.₀₆₂₅Ge₀.₉₃₇₅/MgS on GaAs(110)", "substrate": "GaAs", "face": "110", "method": "VASP. Each layer is strained to the substrate's lattice and relaxed in r²SCAN+rVV10. Its band edges are HSE06's, plus the shift that spin–orbit coupling gives the valence edge in r²SCAN. A superlattice of the two, relaxed in r²SCAN, lines them up. An alloy's conduction edge is the centre of its lowest unfolded valley. Its valence edge comes from the centre of its cell's three top levels, split again by the standard three-band formula, with its parents' calculated splitting under this strain and the cell's own strength of spin–orbit coupling.", "check_against_measurements": {"summary": "Against 14 measured junctions between families, the barrier for holes missed by 0.38 eV on average and by up to 0.75. Ten have germanium or its tin alloy as one side, six of them from one laboratory, and all ten steps came out too large in size. Only two join a III–V to a II–VI, and both came out about 0.2 eV too small. The other two, with silicon and copper chloride, came out 0.6 eV too small, and silicon-rich layers were left out of these rules after that was seen. Ten were measured on (001), where the offset depends on the interface's make-up, and all were calculated on (110). Barriers for electrons missed by 0.34 on average, their changes were no better than predicting none, and the gaps weren't scored.", "properties": {"barrier for holes": {"bar": "missed, with values 0.38 eV off on average against a bar of 0.34, though its error in a change is 0.17 where predicting no change has 0.49", "least_change_taken_as_resolved": "0.65 eV"}}, "failed": {"barrier for electrons": "an error in a change of 0.34 eV, against a bar of 0.17 and 0.33 for predicting no change"}}, "limits": "The atoms are at rest and the interfaces abrupt. Each layer is taken as coherent and uniform, whether or not it could be grown so. This method's gaps are mostly too small, by up to about 0.3 eV in cubic III–V compounds, 0.5 in cubic II–VI ones and 0.9 in ZnO, so it can close a narrow gap that is really open. Real interfaces between families mix and dope each other, which is left out. Against the centre of the top levels in cells of 256 atoms, in r²SCAN without spin–orbit coupling, an alloy's valence edge was mostly within 0.04 eV, but up to 0.12 too low in alloys of very unlike anions, whose highest, partly localised level lay up to 0.18 above it. The small cell also mixes the valleys, so the conduction edge can lie 0.3 eV above the cell's lowest level, and is then uncertain by about 0.1.", "definition": "A barrier is the step in energy that a carrier meets in passing from the first layer into the second, as the mean of the superlattice's two interfaces. For electrons it is the second layer's conduction edge less the first's, and for holes the first layer's valence edge less the second's.", "barriers_eV": {"HSE06": {"electrons": 0.536, "holes": 3.199}, "HSE06 with spin–orbit coupling": {"electrons": 0.536, "holes": 3.259}}, "alignment_as_calculated": "of type I, with both carriers in the first layer, though its smaller barrier is near enough to zero for the method's error to change the type", "first_layer": {"material": "Si0.0625Ge0.9375", "cell": "one special quasirandom structure of 32 atoms", "unstrained_a_by_Vegards_law_A": 5.637, "mean_strain_in_plane_percent": 0.25, "strain_along_growth_axis_percent": -0.15, "mean_tensile_stress_in_plane_GPa": 0.5, "mean_bond_lengths_A": {"Ge–Ge": 2.449, "Si–Ge": 2.41}, "band_gap_eV": {"HSE06": 0.819, "HSE06 with spin–orbit coupling": 0.736}, "HSE06_valleys_above_conduction_edge_eV": {"L": [0.0, 0.0, 0.05, 0.04], "Δ": [0.2, 0.2, 0.21], "Γ": [0.21], "X": [0.38, 0.36, 0.35]}, "splitting_of_top_two_valence_bands_from_its_parents_under_this_strain_eV": 0.02, "small_cells_own_highest_level_above_the_valence_edge_eV": 0.003, "structure_before_relaxing": {"cell_A": [[7.992, 0.0, 0.0], [0.0, 11.302, 0.0], [0.0, 0.0, 7.96]], "symbols": ["Ge", "Si", "Ge", "Ge", "Ge", "Ge", "Ge", "Ge", "Ge", "Ge", "Ge", "Ge", "Ge", "Ge", "Ge", "Si", "Ge", "Ge", "Ge", "Ge", "Ge", "Ge", "Ge", "Ge", "Ge", "Ge", "Ge", "Ge", "Ge", "Ge", "Ge", "Ge"], "positions_A": [[0.0, 0.0, 0.995], [0.0, 1.413, 2.985], [1.998, 2.826, 2.985], [1.998, 4.238, 0.995], [0.0, 0.0, 4.975], [0.0, 1.413, 6.965], [1.998, 2.826, 6.965], [1.998, 4.238, 4.975], [0.0, 5.651, 0.995], [0.0, 7.064, 2.985], [1.998, 8.476, 2.985], [1.998, 9.889, 0.995], [0.0, 5.651, 4.975], [0.0, 7.064, 6.965], [1.998, 8.476, 6.965], [1.998, 9.889, 4.975], [3.996, 0.0, 0.995], [3.996, 1.413, 2.985], [5.994, 2.826, 2.985], [5.994, 4.238, 0.995], [3.996, 0.0, 4.975], [3.996, 1.413, 6.965], [5.994, 2.826, 6.965], [5.994, 4.238, 4.975], [3.996, 5.651, 0.995], [3.996, 7.064, 2.985], [5.994, 8.476, 2.985], [5.994, 9.889, 0.995], [3.996, 5.651, 4.975], [3.996, 7.064, 6.965], [5.994, 8.476, 6.965], [5.994, 9.889, 4.975]]}, "structure_after_relaxing": {"cell_A": [[7.992, 0.0, 0.0], [0.0, 11.302, 0.0], [0.0, 0.0, 7.96]], "symbols": ["Ge", "Si", "Ge", "Ge", "Ge", "Ge", "Ge", "Ge", "Ge", "Ge", "Ge", "Ge", "Ge", "Ge", "Ge", "Si", "Ge", "Ge", "Ge", "Ge", "Ge", "Ge", "Ge", "Ge", "Ge", "Ge", "Ge", "Ge", "Ge", "Ge", "Ge", "Ge"], "positions_A": [[0.001, 0.023, 1.023], [0.004, 1.408, 2.99], [1.97, 2.801, 2.985], [1.993, 4.233, 0.999], [0.028, -0.001, 4.948], [0.005, 1.408, 6.961], [1.997, 2.824, 6.965], [1.993, 4.233, 4.971], [0.005, 5.656, 0.995], [0.005, 7.072, 2.989], [1.998, 8.499, 3.012], [1.993, 9.898, 0.999], [-0.0, 5.65, 4.975], [0.005, 7.072, 6.961], [1.994, 8.505, 6.937], [1.994, 9.897, 4.97], [3.995, -0.002, 0.996], [3.991, 1.408, 2.989], [6.021, 2.794, 2.989], [5.998, 4.233, 0.999], [3.968, -0.025, 4.974], [3.991, 1.407, 6.96], [5.994, 2.817, 6.961], [5.998, 4.233, 4.971], [3.991, 5.649, 0.999], [3.991, 7.071, 2.989], [5.994, 8.475, 2.986], [5.999, 9.897, 0.999], [3.996, 5.643, 4.971], [3.991, 7.072, 6.961], [5.998, 8.481, 6.964], [5.998, 9.897, 4.971]]}}, "second_layer": {"material": "MgS", "cell": "four atoms", "unstrained_a_by_Vegards_law_A": 5.647, "mean_strain_in_plane_percent": 0.07, "strain_along_growth_axis_percent": -0.15, "mean_tensile_stress_in_plane_GPa": -0.1, "mean_bond_lengths_A": {"Mg–S": 2.445}, "band_gap_eV": {"HSE06": 4.554, "HSE06 with spin–orbit coupling": 4.532}, "HSE06_valleys_above_conduction_edge_eV": {"Γ": [0.0], "X": [0.29, 0.29, 0.29], "Δ": [0.49, 0.49, 0.5], "L": [1.71, 1.71, 1.72, 1.72]}, "r2SCAN_splitting_of_top_two_valence_bands_eV": 0.009, "structure_before_relaxing": {"cell_A": [[3.996, 0.0, 0.0], [0.0, 5.651, 0.0], [0.0, 0.0, 3.991]], "symbols": ["Mg", "S", "Mg", "S"], "positions_A": [[0.0, 0.0, 0.998], [0.0, 1.413, 2.994], [1.998, 2.826, 2.994], [1.998, 4.238, 0.998]]}, "structure_after_relaxing": {"cell_A": [[3.996, 0.0, 0.0], [0.0, 5.651, 0.0], [0.0, 0.0, 3.987]], "symbols": ["Mg", "S", "Mg", "S"], "positions_A": [[-0.0, -0.001, 0.997], [0.0, 1.414, 2.99], [1.998, 2.824, 2.99], [1.998, 4.239, 0.997]]}}, "superlattice_before_relaxing": {"cell_A": [[7.992, 0.0, 0.0], [0.0, 11.302, 0.0], [0.0, 0.0, 31.868]], "symbols": ["Ge", "Si", "Ge", "Ge", "Ge", "Ge", "Ge", "Ge", "Ge", "Ge", "Ge", "Ge", "Ge", "Ge", "Ge", "Si", "Ge", "Ge", "Ge", "Ge", "Ge", "Ge", "Ge", "Ge", "Ge", "Ge", "Ge", "Ge", "Ge", "Ge", "Ge", "Ge", "Ge", "Si", "Ge", "Ge", "Ge", "Ge", "Ge", "Ge", "Ge", "Ge", "Ge", "Ge", "Ge", "Ge", "Ge", "Si", "Ge", "Ge", "Ge", "Ge", "Ge", "Ge", "Ge", "Ge", "Ge", "Ge", "Ge", "Ge", "Ge", "Ge", "Ge", "Ge", "Mg", "S", "Mg", "S", "Mg", "S", "Mg", "S", "Mg", "S", "Mg", "S", "Mg", "S", "Mg", "S", "Mg", "S", "Mg", "S", "Mg", "S", "Mg", "S", "Mg", "S", "Mg", "S", "Mg", "S", "Mg", "S", "Mg", "S", "Mg", "S", "Mg", "S", "Mg", "S", "Mg", "S", "Mg", "S", "Mg", "S", "Mg", "S", "Mg", "S", "Mg", "S", "Mg", "S", "Mg", "S", "Mg", "S", "Mg", "S", "Mg", "S", "Mg", "S"], "positions_A": [[0.001, 0.023, 1.023], [0.004, 1.408, 2.99], [1.97, 2.801, 2.985], [1.993, 4.233, 0.999], [0.028, 11.301, 4.948], [0.005, 1.408, 6.961], [1.997, 2.824, 6.965], [1.993, 4.233, 4.971], [0.005, 5.656, 0.995], [0.005, 7.072, 2.989], [1.998, 8.499, 3.012], [1.993, 9.898, 0.999], [7.992, 5.65, 4.975], [0.005, 7.072, 6.961], [1.994, 8.505, 6.937], [1.994, 9.897, 4.97], [3.995, 11.3, 0.996], [3.991, 1.408, 2.989], [6.021, 2.794, 2.989], [5.998, 4.233, 0.999], [3.968, 11.277, 4.974], [3.991, 1.407, 6.96], [5.994, 2.817, 6.961], [5.998, 4.233, 4.971], [3.991, 5.649, 0.999], [3.991, 7.071, 2.989], [5.994, 8.475, 2.986], [5.999, 9.897, 0.999], [3.996, 5.643, 4.971], [3.991, 7.072, 6.961], [5.998, 8.481, 6.964], [5.998, 9.897, 4.971], [0.001, 0.023, 8.983], [0.004, 1.408, 10.95], [1.97, 2.801, 10.945], [1.993, 4.233, 8.959], [0.028, 11.301, 12.908], [0.005, 1.408, 14.921], [1.997, 2.824, 14.925], [1.993, 4.233, 12.931], [0.005, 5.656, 8.955], [0.005, 7.072, 10.949], [1.998, 8.499, 10.972], [1.993, 9.898, 8.959], [7.992, 5.65, 12.935], [0.005, 7.072, 14.921], [1.994, 8.505, 14.897], [1.994, 9.897, 12.93], [3.995, 11.3, 8.955], [3.991, 1.408, 10.949], [6.021, 2.794, 10.949], [5.998, 4.233, 8.959], [3.968, 11.277, 12.934], [3.991, 1.407, 14.92], [5.994, 2.817, 14.921], [5.998, 4.233, 12.931], [3.991, 5.649, 8.959], [3.991, 7.071, 10.949], [5.994, 8.475, 10.945], [5.999, 9.897, 8.959], [3.996, 5.643, 12.931], [3.991, 7.072, 14.921], [5.998, 8.481, 14.924], [5.998, 9.897, 12.931], [0.0, 11.301, 16.917], [0.0, 1.414, 18.91], [1.998, 2.824, 18.91], [1.998, 4.239, 16.917], [0.0, 11.301, 20.904], [0.0, 1.414, 22.897], [1.998, 2.824, 22.897], [1.998, 4.239, 20.904], [0.0, 11.301, 24.891], [0.0, 1.414, 26.884], [1.998, 2.824, 26.884], [1.998, 4.239, 24.891], [0.0, 11.301, 28.878], [0.0, 1.414, 30.871], [1.998, 2.824, 30.871], [1.998, 4.239, 28.878], [0.0, 5.65, 16.917], [0.0, 7.065, 18.91], [1.998, 8.475, 18.91], [1.998, 9.89, 16.917], [0.0, 5.65, 20.904], [0.0, 7.065, 22.897], [1.998, 8.475, 22.897], [1.998, 9.89, 20.904], [0.0, 5.65, 24.891], [0.0, 7.065, 26.884], [1.998, 8.475, 26.884], [1.998, 9.89, 24.891], [0.0, 5.65, 28.878], [0.0, 7.065, 30.871], [1.998, 8.475, 30.871], [1.998, 9.89, 28.878], [3.996, 11.301, 16.917], [3.996, 1.414, 18.91], [5.994, 2.824, 18.91], [5.994, 4.239, 16.917], [3.996, 11.301, 20.904], [3.996, 1.414, 22.897], [5.994, 2.824, 22.897], [5.994, 4.239, 20.904], [3.996, 11.301, 24.891], [3.996, 1.414, 26.884], [5.994, 2.824, 26.884], [5.994, 4.239, 24.891], [3.996, 11.301, 28.878], [3.996, 1.414, 30.871], [5.994, 2.824, 30.871], [5.994, 4.239, 28.878], [3.996, 5.65, 16.917], [3.996, 7.065, 18.91], [5.994, 8.475, 18.91], [5.994, 9.89, 16.917], [3.996, 5.65, 20.904], [3.996, 7.065, 22.897], [5.994, 8.475, 22.897], [5.994, 9.89, 20.904], [3.996, 5.65, 24.891], [3.996, 7.065, 26.884], [5.994, 8.475, 26.884], [5.994, 9.89, 24.891], [3.996, 5.65, 28.878], [3.996, 7.065, 30.871], [5.994, 8.475, 30.871], [5.994, 9.89, 28.878]]}, "superlattice_after_relaxing": {"cell_A": [[7.992, 0.0, 0.0], [0.0, 11.302, 0.0], [0.0, 0.0, 31.868]], "symbols": ["Ge", "Si", "Ge", "Ge", "Ge", "Ge", "Ge", "Ge", "Ge", "Ge", "Ge", "Ge", "Ge", "Ge", "Ge", "Si", "Ge", "Ge", "Ge", "Ge", "Ge", "Ge", "Ge", "Ge", "Ge", "Ge", "Ge", "Ge", "Ge", "Ge", "Ge", "Ge", "Ge", "Si", "Ge", "Ge", "Ge", "Ge", "Ge", "Ge", "Ge", "Ge", "Ge", "Ge", "Ge", "Ge", "Ge", "Si", "Ge", "Ge", "Ge", "Ge", "Ge", "Ge", "Ge", "Ge", "Ge", "Ge", "Ge", "Ge", "Ge", "Ge", "Ge", "Ge", "Mg", "S", "Mg", "S", "Mg", "S", "Mg", "S", "Mg", "S", "Mg", "S", "Mg", "S", "Mg", "S", "Mg", "S", "Mg", "S", "Mg", "S", "Mg", "S", "Mg", "S", "Mg", "S", "Mg", "S", "Mg", "S", "Mg", "S", "Mg", "S", "Mg", "S", "Mg", "S", "Mg", "S", "Mg", "S", "Mg", "S", "Mg", "S", "Mg", "S", "Mg", "S", "Mg", "S", "Mg", "S", "Mg", "S", "Mg", "S", "Mg", "S", "Mg", "S"], "positions_A": [[0.001, 0.13, 1.142], [0.005, 1.698, 2.98], [1.968, 3.089, 2.992], [1.993, 4.351, 0.903], [0.027, 11.563, 4.927], [0.004, 1.678, 6.941], [1.997, 3.096, 6.98], [1.994, 4.5, 4.984], [0.005, 5.755, 1.105], [0.006, 7.364, 2.967], [1.998, 8.79, 3.036], [1.985, 10.018, 0.928], [7.991, 5.916, 4.948], [0.005, 7.342, 6.938], [1.993, 8.776, 6.958], [1.994, 10.165, 4.995], [3.995, 11.4, 1.103], [3.991, 1.696, 2.965], [6.023, 3.08, 3.002], [5.999, 4.356, 0.918], [3.968, 11.544, 4.949], [3.991, 1.678, 6.94], [5.994, 3.089, 6.977], [5.997, 4.499, 4.987], [3.992, 5.745, 1.118], [3.99, 7.364, 2.967], [5.994, 8.765, 2.991], [6.006, 10.025, 0.906], [3.996, 5.911, 4.944], [3.991, 7.342, 6.939], [5.998, 8.752, 6.982], [5.997, 10.161, 4.987], [0.001, 0.293, 8.964], [0.004, 1.676, 10.927], [1.97, 3.067, 10.967], [1.994, 4.504, 8.978], [0.03, 11.59, 12.883], [0.005, 1.519, 14.996], [1.997, 2.922, 14.821], [1.993, 4.519, 12.954], [0.005, 5.927, 8.935], [0.004, 7.334, 10.932], [1.999, 8.758, 10.995], [1.993, 10.166, 8.981], [7.992, 5.937, 12.928], [0.013, 7.199, 15.012], [1.994, 8.613, 14.774], [1.993, 10.19, 12.939], [3.995, 11.571, 8.939], [3.993, 1.675, 10.933], [6.022, 3.062, 10.971], [5.999, 4.504, 8.977], [3.967, 11.567, 12.925], [3.991, 1.525, 15.016], [5.995, 2.912, 14.807], [5.999, 4.519, 12.953], [3.992, 5.92, 8.938], [3.992, 7.333, 10.929], [5.993, 8.74, 10.972], [5.999, 10.166, 8.98], [3.996, 5.927, 12.918], [3.983, 7.201, 14.998], [5.998, 8.579, 14.81], [5.999, 10.19, 12.953], [-0.002, 11.134, 16.97], [-0.002, 1.179, 18.999], [1.998, 2.561, 18.915], [1.998, 4.053, 16.94], [0.0, 11.039, 20.955], [0.0, 1.162, 22.929], [1.998, 2.565, 22.883], [1.998, 3.987, 20.9], [0.0, 11.043, 24.91], [0.0, 1.159, 26.899], [1.998, 2.56, 26.829], [1.998, 3.989, 24.86], [-0.0, 11.038, 28.891], [-0.0, 1.233, 30.869], [1.999, 2.659, 30.806], [1.999, 4.005, 28.779], [0.003, 5.49, 16.97], [0.0, 6.827, 19.004], [1.998, 8.212, 18.899], [1.999, 9.707, 16.92], [0.0, 5.387, 20.958], [0.0, 6.815, 22.928], [1.998, 8.219, 22.879], [1.998, 9.636, 20.889], [0.0, 5.391, 24.905], [0.0, 6.813, 26.889], [1.997, 8.215, 26.835], [1.997, 9.639, 24.861], [-0.0, 5.385, 28.873], [-0.001, 6.877, 30.847], [1.994, 8.313, 30.83], [1.997, 9.652, 28.794], [3.998, 11.136, 16.981], [3.998, 1.18, 19.009], [5.994, 2.566, 18.907], [5.994, 4.054, 16.923], [3.996, 11.037, 20.959], [3.996, 1.163, 22.929], [5.994, 2.565, 22.881], [5.994, 3.988, 20.896], [3.996, 11.041, 24.906], [3.996, 1.16, 26.89], [5.994, 2.56, 26.831], [5.994, 3.988, 24.86], [3.996, 11.036, 28.874], [3.996, 1.227, 30.846], [5.992, 2.665, 30.814], [5.992, 4.004, 28.782], [3.992, 5.494, 16.962], [3.995, 6.826, 19.001], [5.994, 8.21, 18.915], [5.993, 9.7, 16.941], [3.995, 5.387, 20.957], [3.995, 6.815, 22.928], [5.994, 8.217, 22.883], [5.994, 9.638, 20.899], [3.996, 5.392, 24.908], [3.995, 6.814, 26.893], [5.994, 8.213, 26.831], [5.994, 9.64, 24.861], [3.996, 5.391, 28.88], [3.997, 6.878, 30.864], [5.997, 8.314, 30.818], [5.994, 9.653, 28.785]]}, "run_times": ["r²SCAN+rVV10 relaxation of a strained layer in VASP, 2 runs (4 to 32 atoms): 64 to 1,874 s each on 16 vCPUs (Intel Xeon).", "r²SCAN and HSE06 levels of a strained layer in VASP, 2 runs (4 to 32 atoms): 69 to 3,220 s each on 16 vCPUs (Intel Xeon).", "r²SCAN levels of a strained layer, without and with spin–orbit coupling, in VASP, 2 runs (4 to 32 atoms): 46 to 1,085 s each on 16 vCPUs (AMD EPYC).", "r²SCAN relaxation of the superlattice in VASP (128 atoms): 4,932 s on 60 vCPUs (AMD EPYC)."]}